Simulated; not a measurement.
{"formula": "Zn3Al2", "space_group": "R-3m", "property": "optical response and colour of a metal", "method": {"name": "r²SCAN", "program": "dft", "known_error": "In our tests on 21 metals, its reflectance near 633 nm missed the measured one by 4 percentage points in the median, but by 19 to 28 in copper, TiN and AuAl₂, and in an earlier test by 38 in VN."}, "notes": ["The spectrum is that of independent particles, without local fields or spin–orbit coupling. The free electrons' damping isn't calculated, but taken as 0.1 eV. The transitions between bands are smeared by 0.1 eV, and their lifetimes, which would smooth peaks and dips, are left out.", "A reflectance is a flat surface's at normal incidence, and the colour is that of its mirror reflection in daylight. They and ε are means over polarisations. The film is free-standing and has that mean ε, and the sunlight is AM1.5G. The sphere is far smaller than the wavelength, and a value for a range is a mean over photon energy. The dip is the lowest clear local minimum from 390 to 750 nm, and its place is only rough.", "The lowest plasmon is taken as the first energy at which ε₁ rises through zero with an ε₂ under 2, or under 5 if that zero is sharp. The strongest peak of energy loss can lie far higher. Over 8 eV ε₁ often grazes zero, so the plasmon can be many eV wide, and another zero could have counted. Its energy hasn't been tested against measurement."], "structure": {"cell": {"a": 2.776, "c": 33.824}, "sites": [["Zn", "3a", 0, 0, 0], ["Zn", "6c", 0, 0, 0.3981], ["Al", "6c", 0, 0, 0.2013]], "relaxed_in": "r²SCAN", "starting_structure": "a calculated one from the Alexandria database"}, "values": {"unscreened_plasma_energy_of_free_electrons_eV": 9.99, "least_unscreened_plasma_energy_over_polarisations_eV": 9.72, "polarisation_of_plasmon_and_onset": "none, as they are those of the mean ε", "lowest_plasmon_eV": 13.84, "interband_onset_eV": null, "reflectance_percent": {"450 nm": 89, "550 nm": 87, "633 nm": 84, "650 nm": 83}, "permittivity_at_633_nm": {"ε1": -44, "ε2": 36}, "dip_in_reflectance": {"wavelength_nm": 670, "reflectance_percent": 83}, "interband_ε2": {"0.5 eV": 110, "0.75 eV": 87, "1 eV": 71, "1.25 eV": 52, "1.5 eV": 36, "2 eV": 33, "3 eV": 7.1, "5 eV": 1.8}, "plasmonic_quality_−ε1/ε2_at_633_nm": 1.2, "colour_CIELAB": {"L*": 95, "a*": -1, "b*": -2, "C*": 2}, "sunlight_absorbed_by_an_opaque_piece_percent": 12, "daylight_through_a_10_nm_film_percent": 8, "width_of_hyperbolic_range_eV": 0.0, "absorption_of_a_small_sphere_in_water_um2_per_um3": {"400 to 700 nm": 3.3, "700 to 1350 nm": 1.2}, "mean_interband_ε2_from_800_to_2500_nm": 68}, "ground_state": {"method": "r²SCAN", "program": "dft", "energy_above_hull_meV_per_atom": 26, "magnetic_order": "none"}, "notes_on_the_results": {"notes": ["The free electrons' plasma energy is 9.99 eV (9.7 across c and 10.5 along c). With the transitions between bands, the lowest plasmon lies at 13.84 eV, where the mean ε₁ rises through zero and ε₂, with the free electrons' part, is 0.46.", "The mean ε₂ of the transitions between bands is already over 1 at 0.3 eV, the lowest energy that is looked at, so no onset is given. A clear window, in which it stays under 1 just above the plasmon, is looked for only where the plasmon lies under 5 eV.", "The absorption of a small sphere of it in water has no strong, clear peak between 0.5 and 5 eV, but rises to 43 μm² per μm³ by 5 eV. The sphere's plasmon needs ε₁ near −3.5 and a small ε₂."]}, "run_times": {"this_property": ["r²SCAN single point with independent-particle optics (5 atoms, 1,024 k-points, 47 bands, k·p interpolation between the k-points): 46 s on 4 vCPUs (AMD EPYC)."]}}